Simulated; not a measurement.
{"formula": "KNa3Th2Te6", "space_group": "C2/m", "property": "relaxed structure and formation energy", "method": {"name": "r²SCAN+rVV10", "program": "our DFT code"}, "notes": ["A learned potential took the relaxation's first steps, and DFT finished it. No distortion of lower symmetry was looked for, except any that an order of spins or orbitals brings, so the crystal may be unstable against one.", "The values with spin–orbit coupling rest on a further run, with no atom moved. All the others leave it out. In our tests on ThN and ThTe, the coupling raised the formation energy by 0.01 eV per atom in our DFT code, but by 0.06 and 0.03 in VASP.", "The hull is built from a list of measured and predicted phases of these elements, in the same method. Most of those were relaxed by a learned potential and then loosely by DFT, which in a few left the potential's cell as it was.", "In our tests the cohesive energies of Th to Cm missed by up to 1 eV per atom.", "A label such as Na1 counts that element's sites, in the structure's order.", "The formation energy is relative to bcc K, bcc Na, fcc Th and trigonal Te.", "Our list of phases has no other structure of this formula, so none was compared.", "Thorium has no stable isotope, so this crystal is radioactive.", "The gap in r²SCAN+rVV10 is typically 20 to 30% too narrow, by our tests.", "With spin–orbit coupling a gap in r²SCAN+rVV10 is usually too narrow, so it needn't be nearer the real one than the gap without."], "structure": {"cell": {"a": 19.775, "b": 4.573, "c": 9.313, "beta": 101.9}, "sites": [["K", "2a", 0, 0, 0], ["Na", "2c", 0, 0, 0.5], ["Na", "4i", 0.3432, 0, 0.1659], ["Th", "4i", 0.3395, 0, 0.6716], ["Te", "4i", 0.172, 0, 0.5729], ["Te", "4i", 0.1778, 0, 0.1075], ["Te", "4i", 0.4933, 0, 0.7287]], "relaxed_in": "r²SCAN+rVV10", "before_relaxation": {"source": "a calculated one from the Alexandria database", "space_group": "C2/m", "cell": {"a": 19.994, "b": 4.598, "c": 9.527, "beta": 102.26}, "sites": [["K", "2a", 0, 0, 0], ["Na", "2c", 0, 0, 0.5], ["Na", "4i", 0.3434, 0, 0.167], ["Th", "4i", 0.3389, 0, 0.6704], ["Te", "4i", 0.1728, 0, 0.5685], ["Te", "4i", 0.1787, 0, 0.1137], ["Te", "4i", 0.4922, 0, 0.7278]]}}, "values": {"formation_energy_eV_per_atom": -1.337, "energy_above_hull_meV_per_atom": 46, "cohesive_energy_eV_per_atom": 4.01, "band_gap_eV": 1.48, "gap_is_direct": false, "least_direct_gap_eV": 1.51, "density_g_per_cm3": 5.39, "volume_Å3_per_atom": 34.34, "magnetic_order": "none", "formation_energy_with_spin_orbit_eV_per_atom": -1.333, "band_gap_with_spin_orbit_eV": 1.33, "least_direct_gap_with_spin_orbit_eV": 1.35, "dimensions_of_bonding": 3, "is_polar": false, "nearest_neighbours_Å": {"Th–Te": 2.98, "Na–Te": 3.15, "K–Te": 3.39}, "neighbours": {"K": "6 Te (4 at 3.39 and 2 at 3.45 Å) [KTe₆ octahedron, angles 84 to 96°]", "Na1": "6 Te (4 at 3.15 and 2 at 3.33 Å) [NaTe₆ octahedron, angles 87 to 93°]", "Na2": "6 Te at 3.18 to 3.40 Å [NaTe₆ octahedron, angles 83 to 101°]", "Th": "6 Te at 2.98 to 3.25 Å [ThTe₆ octahedron, angles 83 to 97°]", "Te1": "3 Th (2 at 3.20 and 1 at 3.25 Å) and 3 Na (1 at 3.33 and 2 at 3.40 Å)", "Te2": "2 Th at 3.14 Å, 3 Na (1 at 3.20 and 2 at 3.38 Å) and 1 K at 3.45 Å", "Te3": "1 Th at 2.98 Å, 3 Na (2 at 3.15 and 1 at 3.18 Å) and 2 K at 3.39 Å"}, "lowest_mixture_of_other_formulas": [{"formula": "Na2ThTe3", "space_group": "C2/m", "share_of_atoms": 0.75, "formation_energy_eV_per_atom": -1.354, "structure_is_from": "Alexandria"}, {"formula": "K2ThTe3", "space_group": "C2/m", "share_of_atoms": 0.25, "formation_energy_eV_per_atom": -1.471, "structure_is_by_analogy": true}], "energy_above_that_mixture_meV_per_atom": 46}, "notes_on_the_results": {"notes": ["Through its 6 Te, Na1 shares edges with 6 Na and 4 Th, and corners with 2 Th. Through its 6 Te, Na2 shares edges with 6 Na and 4 Th, and corners with 5 Th. Through its 6 Te, Th shares edges with 6 Na and 4 Th, and corners with 6 Na. That count leaves out K.", "No moments survive from a start with parallel spins.", "The band gap is indirect, from the zone-boundary point k = (0, 0, 0.5) to the zone-boundary point k = (1, 0, 0). The least direct gap lies at the zone-boundary point k = (1, 0, 0). Here k is in the reciprocal axes of the conventional cell."], "on_the_method": {"known_error": "On compounds with a large volume per atom in our tests, it missed measured formation enthalpies by 0.06 eV per atom and volumes by 1.7% on average. Its competing phases and elements may have used any of our builds. Put on one zero, their energies agreed within 0.13 meV per atom in nine of ten, but about one magnetic run in fifty ended in another state."}}, "run_times": {"relaxation_and_ground_state": ["The learned potential PET-MAD, first guess at the structure, which DFT may not use (12 atoms): 13 s on 4 vCPUs (AMD EPYC).", "Our DFT code, r²SCAN+rVV10 single point, 2 runs (12 atoms, 25 k-points): 10 s and 27 s (spin-polarised) on 4 vCPUs (Intel Xeon).", "Our DFT code, r²SCAN+rVV10 single point (12 atoms, 96 k-points): 13 s on 16 vCPUs (Intel Xeon).", "Our DFT code, r²SCAN+rVV10 relaxation (12 atoms, 25 k-points, 7 steps): 16 s on 16 vCPUs (Intel Xeon).", "Our DFT code, r²SCAN+rVV10 single point with band energies, 2 runs (12 atoms, 25 k-points): 11 s (bands at 79 k-points) and 13 s (bands at 39 k-points) on 16 vCPUs (Intel Xeon).", "Our DFT code, r²SCAN+rVV10 single point with band energies (12 atoms, 25 k-points, bands at 17 k-points): 28 s on 4 vCPUs (Intel Xeon).", "Our DFT code, r²SCAN+rVV10+SOC single point with band energies, 2 runs (12 atoms, 25 k-points): 23 s (bands at 11 k-points) and 25 s (with a search for the band edges over many further k-points) on 16 vCPUs (Intel Xeon).", "Together these used 32 vCPU-minutes."]}}